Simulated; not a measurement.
{"formula": "CsLiZrS3", "space_group": "Cmcm", "property": "band gap under pressure", "method": {"name": "r²SCAN, from cells of slightly less and more volume with the shape and atoms relaxed, at 0 K", "program": "dft", "known_error": "In our tests of r²SCAN on nine mostly stiff crystals without moments, the gap's dE/d ln V was on average 1.0 eV from the measured one and its dE/dP 7 meV per GPa, though a soft crystal's error per GPa can be many times that."}, "notes": ["The remaining notes are on the crystal's structure and ground state.", "The gap in r²SCAN is typically 20 to 30% too narrow, by our tests."], "caution": "Some of these results are doubtful; see the notes after them.", "structure": {"cell": {"a": 3.846, "b": 15.249, "c": 10.089}, "sites": [["Cs", "4c", 0, 0.2626, 0.25], ["Li", "4c", 0, 0.5418, 0.25], ["Zr", "4a", 0, 0, 0], ["S", "4c", 0, 0.9555, 0.25], ["S", "8f", 0, 0.3891, 0.5433]], "relaxed_in": "r²SCAN", "starting_structure": "a calculated one, made by putting other elements into a structure from the Materials Project or the Crystallography Open Database and relaxing it with the learned potential PET-OMat"}, "values": {"gap_slope_with_pressure_meV_per_GPa": -16.5, "gap_slope_with_log_volume_eV": 0.58, "least_direct_gap_slope_with_log_volume_eV": 0.84, "hydrostatic_bulk_modulus_GPa": 34.8}, "ground_state": {"method": "r²SCAN", "program": "dft", "energy_above_hull_meV_per_atom": 7, "band_gap_eV": 1.66, "magnetic_order": "none"}, "notes_on_the_results": {"notes": ["With 2% less and more volume (steps of 0.02 in ln V), and the shape and atoms relaxed, the pressure changes by +0.73 and −0.66 GPa, which is a bulk modulus of 34.8 GPa. Each 1% of volume changes a by 0.24%, b by 0.59% and c by 0.17%.", "The r²SCAN gap changes by −12 meV when squeezed and by +11 meV when stretched, so dE/d ln V is 0.58 eV and dE/dP is −16.5 meV per GPa.", "The least direct gap changes by −17 meV when squeezed and by +17 meV when stretched, so its dE/d ln V is 0.84 eV and its dE/dP is −24.0 meV per GPa.", "A slope of under 1 eV in the volume is within the method's error, so even its sign is unsure."]}, "run_times": {"this_property": ["r²SCAN relaxation in a fixed cell, 6 runs (12 atoms, 144 k-points): from 6 s (3 steps) to 15 s (4 steps) on 16 vCPUs, summing to 67 s.", "r²SCAN single point with band energies, 3 runs (12 atoms, 48 k-points, bands at 55 k-points): 15 to 22 s each on 4 vCPUs (Intel Xeon), summing to 52 s.", "Together these used 21 vCPU-minutes."]}}